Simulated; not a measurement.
{"formula": "LiMnVO4", "space_group": "Cmcm", "property": "refractive index and optical absorption", "method": {"name": "r²SCAN+U by independent particles, moved to HSE06's gap, without excitons, local fields, phonons or spin–orbit coupling", "program": "dft", "known_error": "We have no test on magnets, and in our tests on 54 other crystals with direct gaps over 1.2 eV, it missed the refractive index measured below the gap by 3% on average."}, "notes": ["In a magnet one shift for all transitions is crude, and those within an ion's own shell, which colour many such crystals, are missing.", "The onsets share the error of HSE06's gap. In our tests on 44 magnetic insulators of 3d metals, HSE06 missed the measured gap, mostly an edge of absorption, by 0.7 eV on average, and was usually too wide.", "The remaining notes are on the crystal's structure and ground state.", "In our tests on oxides of divalent Mn or Ni, the gap in r²SCAN with a U was mostly too narrow, by up to 1.8 eV.", "r²SCAN+U can choose the wrong magnetic order, or give one to a crystal that really has none."], "structure": {"cell": {"a": 5.781, "b": 8.685, "c": 6.302}, "sites": [["Li", "4c", 0, 0.3383, 0.25], ["Mn", "4a", 0, 0, 0], ["V", "4c", 0, 0.6442, 0.25], ["O", "8f", 0, 0.2445, 0.5296], ["O", "8g", 0.2372, 0.5195, 0.25]], "relaxed_in": "r²SCAN+U (U = 1.7 eV on Mn and 1 eV on V)", "starting_structure": "a measured one from the Crystallography Open Database"}, "values": {"refractive_index_at_long_wavelengths": 2.09, "electronic_permittivity": 4.37, "refractive_index_at_589_nm": 2.18, "refractive_index_at_589_nm_by_polarisation": {"along a": 2.17, "along b": 2.23, "along c": 2.13}, "birefringence_at_long_wavelengths": 0.073, "birefringence_at_589_nm": 0.098, "abbe_number": 16, "onset_of_direct_absorption_at_1_per_μm_eV": 3.63, "onset_above_band_gap_eV": 0.09, "onset_of_direct_absorption_at_10_per_μm_eV": 3.69, "direct_absorption_at_589_nm_per_μm": 0, "efficiency_of_an_ideal_solar_cell_0.5_μm_thick_by_direct_absorption_percent": 0.8}, "ground_state": {"method": "r²SCAN+U", "program": "dft", "energy_above_hull_meV_per_atom": 0, "magnetic_order": "antiferromagnetic"}, "notes_on_the_results": {"notes": ["Every transition is moved up by 1.04 eV, which makes the least direct gap 3.62 eV, as in HSE06. The band gap in HSE06 is 3.53 eV, and without phonons nothing is absorbed between the two.", "The transition across r²SCAN+U's least direct gap is weak: its Kane energy 2|p|²/m is 0.17 eV, as a mean over polarisations (0.52 along a, 0.00 along b and 0.00 along c). The first transition at that point whose mean Kane energy is 1 eV or more lies 1.74 eV higher. But absorption is strong just above that gap, so the transition across the least direct gap doesn't describe the edge.", "The polarisations' onsets lie close together: their spread, from where one reaches 1 per μm to where all do, is 0.01 eV.", "Up to 11 eV, the mean ε₂, smoothed, has 5 peaks, of which the lowest in energy and the most prominent are 4.1 at 3.9 eV, 5.5 at 5.4 eV, 4.7 at 7.9 eV and 5.6 at 8.8 eV."]}, "run_times": {"this_property": ["HSE06 single point with band energies (28 atoms, 24 k-points, bands at 5 k-points, spin-polarised): 77 s on 16 vCPUs (Intel Xeon).", "r²SCAN+U single point with independent-particle optics, 2 runs (28 atoms, 120 k-points, spin-polarised): 49 s (1 k-point for the optics, 82 empty bands) and 16 min (114 empty bands) on 16 vCPUs (AMD EPYC).", "Together these used 4.9 vCPU-hours."]}}